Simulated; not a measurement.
{"formula": "ZrFe4Rh", "space_group": "F-43m", "property": "optical response and colour of a metal", "method": {"name": "r²SCAN", "program": "dft", "known_error": "In our tests on 21 metals, its reflectance near 633 nm missed the measured one by 4 percentage points in the median, but by 19 to 28 in copper, TiN and AuAl₂, and in an earlier test by 38 in VN."}, "notes": ["The spectrum is that of independent particles, without local fields or spin–orbit coupling. The free electrons' damping isn't calculated, but taken as 0.1 eV. The transitions between bands are smeared by 0.1 eV, and their lifetimes, which would smooth peaks and dips, are left out.", "A reflectance is a flat surface's at normal incidence, and the colour is that of its mirror reflection in daylight. They and ε are means over polarisations. The film is free-standing and has that mean ε, and the sunlight is AM1.5G. The sphere is far smaller than the wavelength, and a value for a range is a mean over photon energy.", "These are the figures of the magnetic order that is given, and can change much with that order. The plasma energy and colour can be far off if the moments are false.", "The lowest plasmon is taken as the first energy at which ε₁ rises through zero with an ε₂ under 2, or under 5 if that zero is sharp. The strongest peak of energy loss can lie far higher. Over 8 eV ε₁ often grazes zero, so the plasmon can be many eV wide, and another zero could have counted. Its energy hasn't been tested against measurement.", "The remaining notes are on the crystal's structure and ground state.", "r²SCAN puts the magnetic metals Cr, Fe and Co too low in energy beside many of their compounds, so one that has been made can seem unstable, most of all where that element is among its competing phases.", "r²SCAN can give a metal moments that are too large, or that the real one lacks, and can choose the wrong order."], "caution": "The crystal's structure or ground state is in some doubt; see the notes after the results.", "structure": {"cell": {"a": 6.908}, "sites": [["Zr", "4a", 0, 0, 0], ["Fe", "16e", 0.6245, 0.6245, 0.6245], ["Rh", "4c", 0.25, 0.25, 0.25]], "relaxed_in": "r²SCAN", "starting_structure": "a calculated one from the Alexandria database"}, "values": {"unscreened_plasma_energy_of_free_electrons_eV": 3.21, "lowest_plasmon_eV": 9.48, "interband_onset_eV": null, "reflectance_percent": {"450 nm": 53, "550 nm": 60, "633 nm": 64, "650 nm": 64}, "permittivity_at_633_nm": {"ε1": -7.0, "ε2": 29}, "interband_ε2": {"0.5 eV": 46, "0.75 eV": 42, "1 eV": 66, "1.25 eV": 43, "1.5 eV": 41, "2 eV": 28, "3 eV": 15, "5 eV": 10}, "plasmonic_quality_−ε1/ε2_at_633_nm": 0.24, "colour_CIELAB": {"L*": 82, "a*": 1, "b*": 7, "C*": 7}, "sunlight_absorbed_by_an_opaque_piece_percent": 38, "daylight_through_a_10_nm_film_percent": 19, "absorption_of_a_small_sphere_in_water_um2_per_um3": {"400 to 700 nm": 14, "700 to 1350 nm": 3.2}, "mean_interband_ε2_from_800_to_2500_nm": 47}, "ground_state": {"method": "r²SCAN", "program": "dft", "energy_above_hull_meV_per_atom": 95, "magnetic_order": "ferromagnetic"}, "notes_on_the_results": {"notes": ["The mean ε₁ first rises through zero at 0.50 eV, but with an ε₂ of 53 that is too damped to count as a plasmon. The lowest zero that is sharp, or has little loss, is the plasmon at 9.48 eV.", "Up to 8 eV, the mean ε₂ of the transitions between bands has local peaks of 66 at 1.0 eV and 16 at 4.3 eV. It is already over 1 at 0.3 eV, the lowest energy that is looked at, so no onset is given. A clear window, in which it stays under 1 just above the plasmon, is looked for only where the plasmon lies under 5 eV.", "The absorption of a small sphere of it in water has no strong, clear peak between 0.5 and 5 eV, but rises to 52 μm² per μm³ by 5 eV. The sphere's plasmon needs ε₁ near −3.5 and a small ε₂.", "The remaining notes are on the crystal's structure and ground state.", "The ground state leaves out spin–orbit coupling, which is strong on Rh, and can change or remove the moments, and with them the order and any gap."]}, "run_times": {"this_property": ["r²SCAN single point with independent-particle optics (6 atoms, 10×10×10 k-mesh, 110 bands, k·p interpolation between the k-points, spin-polarised): 76 s on 4 vCPUs (AMD EPYC)."]}}